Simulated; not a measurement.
{"formula": "Ba2GaNbO6", "space_group": "Fm-3m", "property": "point defect", "of": {"defect": "interstitial O"}, "method": {"name": "r²SCAN supercell at one k-point, searched from several starting structures in PBEsol, corrected for its size, and set against HSE06's band edges", "program": "VASP 6.6.1, with our DFT code for the band edges and the permittivity, and pydefect 0.10.1 for the correction"}, "notes": ["O₂ is taken as no richer than at 1000 K and 1 bar, and all else is at 0 K.", "Each charge's spin was chosen at a k-point that splits degenerate levels, and in PBEsol unless another came close there, so a higher one may be the true one. Only its likeliest places were calculated, so a lower one may have been missed. Only the nearest neighbours are listed, so longer bonds may be left out. In such a compound of Nb, HSE06's gap may be too wide as well as too narrow, and the levels' depths err with it. The edges' error also passes into the formation energies of charged states, and of those with a shallow or localised carrier.", "The remaining notes are on the crystal's structure and ground state.", "In a wide-gap oxide of Ti, V, Nb, Ta, Mo or W, the gap in r²SCAN is typically 0 to 15% below the measured edge of absorption, by our tests."], "caution": "Some of these results are doubtful; see the notes after them.", "structure": {"cell": {"a": 8.064}, "sites": [["Ba", "8c", 0.25, 0.25, 0.25], ["Ga", "4a", 0, 0, 0], ["Nb", "4b", 0.5, 0.5, 0.5], ["O", "24e", 0.2516, 0, 0]], "relaxed_in": "r²SCAN", "starting_structure": "a calculated one from the Alexandria database"}, "values": {"host_band_gap_eV": 4.81, "stable_charges": [1, 0, -2], "further_charges_may_be_stable": true, "transition_levels": [{"charges": "+1/0", "above_valence_band_eV": 0.93, "below_conduction_band_eV": 3.88}, {"charges": "0/-2", "above_valence_band_eV": 3.28, "below_conduction_band_eV": 1.53}], "formation_energy_with_fermi_level_at_valence_band_top_eV": {"+1": 2.29, "0": 3.21, "-1": 6.5, "-2": 9.77}, "formation_energy_with_fermi_level_in_mid_gap_eV": 3.21, "growth_for_these_energies": {"favours_the_defect": "most", "chemical_potentials_from_elements_at_0_K_eV": {"O": -1.1}, "in_equilibrium_with": ["O₂ gas at 1000 K and 1 bar"]}, "opposite_growth": {"chemical_potentials_from_elements_at_0_K_eV": {"O": -3.77}, "in_equilibrium_with": ["solid Ba₅Nb₄O₁₅ from the Materials Project", "solid Ba₄GaNbO₈ (structure by analogy)", "solid BaGa₄ from the Materials Project"], "adds_to_formation_energy_eV": 2.67}, "unpaired_electrons": {"+1": 1, "0": 0, "-2": 0}, "capture_of_a_carrier": {"charge_before": -2, "captures": "hole", "zero_phonon_line_eV": 3.27, "relaxation_energy_eV": 1.21, "mean_phonon_energy_meV": 54, "huang_rhys_factor": 22.6, "classical_barrier_to_nonradiative_capture_eV": 0.88, "emission_peak_if_radiative_eV": 2.06, "emission_width_at_300_K_eV": 0.68}}, "ground_state": {"method": "r²SCAN", "program": "our DFT code", "energy_above_hull_meV_per_atom": 0, "magnetic_order": "none"}, "notes_on_the_results": {"notes": ["Charges from +2 to −2 were calculated, in a supercell of 60 atoms whose images lie 9.9 Å apart. There, at one mean-value k-point, away from Γ, VASP relaxed 16 defect structures with PBEsol, and then, with r²SCAN, the best at each charge that the defect held. A relaxation stops, often at its first step in the second functional, once it is predicted to gain under 4 meV more in the first or 8 meV in the second, and that gain is counted. One that runs out of steps may have up to 50 meV left. The size correction (after Kumagai and Oba) uses a static permittivity of 33.", "Aligned by the mean electrostatic potential, HSE06's valence-band top lies 0.77 eV below r²SCAN's, and its conduction-band bottom 0.34 eV above r²SCAN's, whose gap is 3.70 eV with the supercell's settings. Unless it is said below, a deep level stays put while those edges move, so its depth changes by that edge's shift.", "The level (0/−2) takes more than one electron at once, but there the charge −1 lies 0.00 eV higher, so near that a negative U isn't shown. It isn't clear whether one of its orbitals shifts with a band edge from r²SCAN to HSE06, which leaves its level (+2/+1) unsettled.", "At a charge of −2, it has 1 Nb at 1.88 Å, 2 O at 2.25 Å and 2 Ba at 2.35 Å. At a charge of 0, it has 1 O at 1.47 Å. At a charge of +1, with one unpaired electron and 56% of the atoms' spin on two O, it has 1 O at 1.35 Å. At a charge of +2, it has 1 O at 1.34 Å.", "From its element at 0 K, whatever else that would form, it costs 1.10 eV less.", "At a charge of −2 the defect can capture a hole from the valence-band top, which frees 3.27 eV. The atoms then move, by 2.3 amu^½ Å in mass-weighted distance, and give 1.21 eV to phonons, so the emission peaks at 2.06 eV. Of that relaxation, 0.40 eV is the correction for the cell's size, mostly for the ions' polarisation beyond it. The motion and its forces are only those within the cell. By the forces that set off that motion, the phonons' mean energy is 54 meV, and so the Huang–Rhys factor is 23. That makes the band 0.60 eV wide at half its height in the cold, and 0.68 eV at 300 K. The two states' parabolas cross 0.88 eV up, which is the classical barrier to capture without light. Any error in HSE06's gap passes into these energies. This capture is at the level (−1/−2), 3.27 eV above the valence-band top and 1.54 eV below the conduction-band bottom. That isn't among the levels above, since the state at a charge of −1 misses being stable by 0.00 eV where it comes nearest. In that state, with one unpaired electron and 70% of the atoms' spin on two O, it has 1 Nb at 1.92 Å, 2 O at 2.08 Å and 2 Ba at 2.41 Å. Stiff modes rule the phonons' mean energy, so the Huang–Rhys factor is a lower bound. The hole is taken from its band's edge, though by this method it first traps itself in this crystal, by 0.32 eV, which would lower the zero-phonon line by as much. In our tests in GaN, this method's emission peaks were 0.15 to 0.9 eV too low.", "The energy at a charge of +2 turns on whether one of its orbitals shifts with a band edge from r²SCAN to HSE06, so neither that nor its levels are settled. Whether a charge more positive than +1 is stable isn't known, since that turns on an energy that this method can't give.", "These numbers aren't settled, and are only for information. With the Fermi level at the valence-band top, the formation energy came out at 1.77 eV at a charge of +2. Counted from the valence-band top, the runs put the level (+2/+1) at 0.51 eV."], "on_the_method": {"known_error": "This sort of defect wasn't checked systematically, but donors' levels deeper than 0.1 eV were 0.4 eV from measured ones on average, and anion vacancies' 0.6 eV; formation energies were 0.5 eV off for Schottky and Frenkel pairs, nearly all in halides, and a like calculation of neutral oxygen vacancies was 0.8 eV off."}}, "run_times": {"this_property": ["Our DFT code, r²SCAN single point (10 atoms, 4×4×4 k-mesh): 5 s on 4 vCPUs (Intel Xeon).", "Our DFT code, HSE06 single point with band energies (10 atoms, 4×4×4 k-mesh, bands at 1 k-point): 11 s on 16 vCPUs (AMD EPYC).", "Our DFT code, r²SCAN single point with band energies (10 atoms, 5×5×5 k-mesh, bands at 4 k-points): 5 s on 4 vCPUs (Intel Xeon).", "Our DFT code, r²SCAN DFPT Γ-point phonons, permittivity and Born charges with their ground state (10 atoms, 4×4×4 k-mesh, further k-points of its own for the field's response): 54 s on 4 vCPUs (Intel Xeon).", "pydefect, finite-size charge corrections, 17 runs: 2 to 4 s each on 4 vCPUs (AMD EPYC), summing to 46 s.", "Its runs, timed or not, include those on the perfect crystal, and any on an element, but not those behind its hull of competing phases."]}}